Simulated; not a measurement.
{"what": "Modifying a surface, as before an etch: added Br, on bare ZrN(100)", "coverage": "4 Br atoms in the cell, which is 4.8 per nm², or 1/2 for each (1×1) cell of the unreconstructed face", "series": "The coverage changes, through 1, 2, 4, 6, 8 and 12 in the cell.", "method": "Plane-wave PAW DFT in our DFT code, with a smooth cutoff centred on 570 eV, a shifted 4×4 mesh, a dipole correction, and Gaussian smearing of 0.2 eV, extrapolated to zero. Slabs and gases were relaxed in r²SCAN+rVV10. RPBE and rev-vdW-DF2 are single points on the r²SCAN+rVV10 structures and lattice, and of those only rev-vdW-DF2 has dispersion. The cell keeps the untreated lattice, so a modified layer can be strained. Energies have no zero-point, thermal or spin–orbit terms, and none is a barrier. Each slab's energy had a search for lower electronic states, spin-polarised ones included. Each gas is the lowest of a few shapes, in each functional's own lowest spin, which needn't be the measured ground state.", "starting_surface": "Zr₃₂N₃₂, over 83.8 Å². The slab was cut from the bulk crystal, with 4 atomic layers. The lowest 2 are held at the bulk's places.", "search": "Basin hopping with short anneals, on the learned potentials PET-MAD-XS and PET-MAD-S (1.6), which have no spin, tried 7,518 structures, with the added atoms on the surface, in its bonds and beneath it. The lowest structures with other added elements were also tried here, first on a learned potential. The surface's own atoms could move, but none was added or lost. A structure didn't count if a molecule had come off, if two like added atoms had bonded, if one lay among the held atoms, or if it stood over 6 Å above the starting top. DFT calculated 16 of them and relaxed 2, with PET-MAD-S choosing the optimiser's steps. DFT ranked them without spin, apart from the few that had a search for lower states, and then tried 1 of the others again with spin. The lowest in this cell needn't be the real surface's form, nor one that it can reach.", "known_errors": "This surface's values haven't been checked against measurements. On elemental metals, r²SCAN+rVV10 overbound 14 measured adatoms by a mean 12% of their bonds (0.41 eV), and RPBE erred by 5%. Against nine measured enthalpies of reactions among main-group gases, the bare electronic energies were off by a mean 2% (0.16 eV) in r²SCAN+rVV10, 8% in RPBE, 5% in rev-vdW-DF2 and 2% in HSE06. Against four of tungsten's fluorides, which also lack spin–orbit coupling, r²SCAN+rVV10 overbound by a mean 7% (0.9 eV). Removal energies haven't been checked against measurements, and aren't etch rates. They can jump by several eV between coverages, with how well the hole heals. Of about 1,600 whose remaining atoms another calculation also reached, a fifth were over 10% lower with the rest in its lowest known form. RPBE's removal energies can be far below the others'. In one test each on Si, TiN and HfO₂, relaxing the slabs in RPBE at its own volume raised them by 1, 5 and 19% (up to 0.65 eV), which closed under a fifth of that difference. A second search, twice as hard and from another seed, ended over 0.05 eV a cell above or below the first in 3 of 78 plain overlayers, and in 33 of 76 rebuilt layers. Those 33 differed by a median 3% of the mean reaction energy (0.04 eV), and four by over 10%. On the same structures and one k-point, VASP differed from our DFT code by a mean 0.7% in both 173 reaction energies (0.01 eV) and 100 removal energies (0.03 eV).", "lowest_structure_in_r²SCAN+rVV10": "The added atoms lie on the surface, and break none of its back bonds.", "reaction_energies_eV (negative is downhill)": [{"reaction": "1/2 Br₂(g) → Br(surface)", "mean_from_the_starting_surface": {"r²SCAN+rVV10": -2.96, "RPBE": -2.26, "rev-vdW-DF2": -2.6}, "methods_on_its_sign": "they agree", "mean_from_2_to_4_in_the_cell": {"r²SCAN+rVV10": -2.81, "RPBE": -2.06, "rev-vdW-DF2": -2.47}}, {"reaction": "Br(g) → Br(surface)", "mean_from_the_starting_surface": {"r²SCAN+rVV10": -4.13, "RPBE": -3.38, "rev-vdW-DF2": -3.84}, "methods_on_its_sign": "they agree"}, {"reaction": "HBr(g) → Br(surface) + 1/2 H₂(g)", "mean_from_the_starting_surface": {"r²SCAN+rVV10": -2.44, "RPBE": -1.79, "rev-vdW-DF2": -2.16}, "methods_on_its_sign": "they agree"}], "taking_off_an_atom": {"about": "The energy to take one atom of the surface into the gas, alone or with ligands from within 5 Å. PET-MAD-S ranked up to 12 unlike atoms that have enough within that reach, mostly with only their own and the nearest others, and DFT relaxed what the easiest of those left behind. That had no further search, so each value is an upper bound on its reaction's energy in this cell. A lone atom was taken from a modified site. Bonds and moves are net changes, since a like atom can drop into the hole. Only these products were tried.", "from_this_surface": [{"leaves_as": "ZrBr(g)", "its_unpaired_electrons_in_r²SCAN+rVV10": 3, "energy_eV": {"r²SCAN+rVV10": 8.33, "RPBE": 7.02, "rev-vdW-DF2": 8.7}, "methods_on_the_sign": "they agree", "bonds_cut": {"Zr–N": 5}, "its_ligands": "It had 1 of its 1 ligand already.", "atoms_tried": 2, "largest_move_of_the_rest_Å": 0.16}, {"leaves_as": "ZrBr₄(g)", "its_unpaired_electrons_in_r²SCAN+rVV10": 0, "energy_eV": {"r²SCAN+rVV10": 6.77, "RPBE": 4.26, "rev-vdW-DF2": 6.21}, "methods_on_the_sign": "they agree", "bonds_cut": {"Zr–N": 5, "Zr–Br": 4}, "its_ligands": "It had none of its 4 ligands, and took 4 from other atoms.", "atoms_tried": 1, "largest_move_of_the_rest_Å": 0.27}], "from_the_starting_surface": [{"leaves_as": "Zr(g)", "its_unpaired_electrons_in_r²SCAN+rVV10": 4, "energy_eV": {"r²SCAN+rVV10": 8.88, "RPBE": 8.31, "rev-vdW-DF2": 9.48}, "methods_on_the_sign": "they agree", "bonds_cut": {"Zr–N": 5}, "atoms_tried": 1, "largest_move_of_the_rest_Å": 0.18}]}, "the_modified_layer": {"about": "All in r²SCAN+rVV10, as means over each group. For the surface's own atoms, two numbers are the values before and after the modification. Bonds are judged by distance. A back bond joins two of the starting surface's atoms, other than H and terminal groups, and counts as broken once it's 25% longer or another atom has gone into it. ICOHP (more negative for a stronger covalent bond, and not a bond energy) and the bond order ICOBI come from our DFT code's own, still provisional projection, and compare only between bonds of the same elements. Bader's charges are left out where their basins are in doubt. Löwdin's depend on the projection, and show only trends.", "added_atoms": [{"atoms": "4 Br, bonded to 1 Zr", "height_over_those_Å": 2.55, "Bader_charge_e": -0.62, "Löwdin_charge_e": -0.29, "Br–Zr": {"length_Å": 2.551, "ICOHP_eV": -4.72, "ICOBI": 0.91}}], "lowest_and_highest_added_atom_over_the_starting_top_Å": [2.65, 2.65], "mean_distance_to_the_nearest_like_added_atom_Å": {"Br": 4.58}, "the_surface's_atoms": [{"atoms": "4 Zr, bonded to 1 Br of the added atoms", "rise_Å": 0.24, "Bader_charge_e": [1.99, 2.21], "change_of_Löwdin_charge_e": 0.1, "back_bonds_an_atom": {"before": 5.0, "kept": 5.0}, "kept_back_bonds": {"to": "N", "length_Å": [2.268, 2.31], "ICOHP_eV": [-3.69, -3.3], "ICOBI": [0.581, 0.5]}}], "broken_back_bonds_in_the_cell": 0}, "levels_eV": {"work_function_before_and_after": {"r²SCAN+rVV10": [2.29, 5.5], "RPBE": [2.13, 5.34], "rev-vdW-DF2": [2.72, 5.61]}, "its_change": {"r²SCAN+rVV10": 3.21, "RPBE": 3.21, "rev-vdW-DF2": 2.89}}, "other_structures": {"others_that_r²SCAN+rVV10_relaxed_to_within_0.01_to_0.2_eV_a_cell": 0}, "structure": {"about": "Relaxed in r²SCAN+rVV10, in Cartesian Å, and without its 32 deepest atoms.", "cell": [[9.154, 0.0, 0.0], [0.0, 9.154, 0.0], [0.0, 0.0, 26.0]], "added": ["Br 9.15 4.58 11.57", "Br 9.15 9.15 11.56", "Br 4.58 4.58 11.56", "Br 4.58 0.00 11.56"], "others": ["Zr 0.00 4.58 9.01", "Zr 9.15 0.00 9.01", "Zr 4.58 4.58 9.01", "Zr 4.58 9.15 9.01", "N 2.29 4.58 8.80", "N 4.58 6.87 8.80", "N 6.87 4.58 8.80", "N 0.00 6.87 8.80", "N 6.87 0.00 8.80", "N 0.00 2.29 8.80", "N 2.29 0.00 8.80", "N 4.58 2.29 8.80", "Zr 2.29 6.87 8.80", "Zr 2.29 2.29 8.80", "Zr 6.87 2.29 8.80", "Zr 6.87 6.87 8.80", "N 0.00 4.58 6.66", "N 9.15 0.00 6.66", "N 4.58 4.58 6.66", "N 4.58 0.00 6.66", "N 2.29 6.87 6.65", "N 2.29 2.29 6.65", "N 6.87 2.29 6.65", "N 6.87 6.87 6.65", "Zr 2.29 4.58 6.56", "Zr 6.87 4.58 6.56", "Zr 0.00 6.87 6.56", "Zr 6.87 0.00 6.56", "Zr 0.00 2.29 6.56", "Zr 4.58 6.87 6.56", "Zr 2.29 0.00 6.56", "Zr 4.58 2.29 6.56"]}, "run_times": ["r²SCAN+rVV10 relaxation of the starting surface in our DFT code, with other functionals' single points (64 atoms): 1,320 s on 16 vCPUs (AMD EPYC).", "r²SCAN+rVV10 relaxations of a gas in our DFT code, with other functionals' single points, 7 runs (1 to 5 atoms): 29 to 4,363 s each on 8 vCPUs (AMD EPYC, AMD EPYC 9755, Intel Xeon).", "relaxations with the treatment undone, on the learned potential PET-MAD-S (1.6): 14 s on 32 vCPUs (Intel Xeon).", "r²SCAN+rVV10 relaxations of the surfaces that products leave behind, in our DFT code, with other functionals' single points, 2 runs (63 to 66 atoms): 654 to 1,535 s each on 32 vCPUs (AMD EPYC, Intel Xeon).", "basin hopping on the learned potentials PET-MAD-XS and PET-MAD-S (1.6), 2 runs (68 atoms): 570 to 735 s each on 16 vCPUs (AMD EPYC, Intel Xeon).", "r²SCAN+rVV10 relaxations of a coverage's candidates in our DFT code, with other functionals' single points, 2 runs (68 atoms): 695 to 1,250 s each on 32 vCPUs (AMD EPYC).", "relaxations with a learned potential, and not DFT (68 atoms): 1 s on one shared H100.", "a look for atoms to remove, on the learned potential PET-MAD-S (1.6): 18 s on 32 vCPUs (AMD EPYC 9755)."]}